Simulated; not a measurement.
{"formula": "KIrCl4", "space_group": "C2/c", "property": "refractive index and optical absorption", "method": {"name": "r²SCAN+rVV10 by independent particles, moved to HSE06's gap, without excitons, local fields, phonons or spin–orbit coupling", "program": "dft", "known_error": "In our tests on 54 crystals with direct gaps over 1.2 eV, it missed the refractive index measured below the gap by 3% on average, while Abbe numbers were about a quarter too high, and absorption near the edge was often only half the measured."}, "notes": ["If p, d or f levels of Ir form a band edge, spin–orbit coupling mixes them, which can brighten a weak or forbidden transition, though not one that parity forbids.", "If this gap lies between the filled and the empty d levels of Ir, excitations within that shell can absorb light far below it.", "The onsets share the error of HSE06's gap. We have no test on such crystals, and in our tests on nine compounds of Pd, Pt or Ir without moments, none an oxide, fluoride or chloride, HSE06 missed the measured gap by 0.3 eV on average, either way.", "Coordinates of k are in the reciprocal axes of the conventional cell.", "The remaining notes are on the crystal's structure and ground state.", "In our tests on compounds of Rh, Ir, Pd, Pt or Au with oxygen or a halogen, the gap in r²SCAN+rVV10 was typically 30 to 50% narrower than HSE06's, which may itself be too wide.", "With spin–orbit coupling a gap in r²SCAN+rVV10 is usually too narrow, so it needn't be nearer the real one than the gap without."], "caution": "Some of these results are doubtful; see the notes after them.", "structure": {"cell": {"a": 9.293, "b": 13.048, "c": 6.153, "beta": 112.64}, "sites": [["K", "4e", 0, 0.1899, 0.25], ["Ir", "4e", 0, 0.5652, 0.25], ["Cl", "8f", 0.1505, 0.438, 0.1593], ["Cl", "8f", 0.1608, 0.3079, 0.6994]], "relaxed_in": "r²SCAN+rVV10", "starting_structure": "a calculated one from the Alexandria database"}, "values": {"refractive_index_at_long_wavelengths": 1.84, "electronic_permittivity": 3.37, "refractive_index_at_589_nm": 1.89, "refractive_index_at_589_nm_by_polarisation": {"nearly perpendicular to the bc plane": 1.82, "along b": 1.88, "at 8° from c": 1.96}, "birefringence_at_long_wavelengths": 0.106, "birefringence_at_589_nm": 0.132, "abbe_number": 21, "onset_of_direct_absorption_at_1_per_μm_eV": 3.66, "onset_above_band_gap_eV": 0.09, "onset_of_direct_absorption_at_10_per_μm_eV": 3.86, "direct_absorption_at_589_nm_per_μm": 0, "efficiency_of_an_ideal_solar_cell_0.5_μm_thick_by_direct_absorption_percent": 0.6}, "ground_state": {"method": "r²SCAN+rVV10", "program": "dft", "energy_above_hull_meV_per_atom": 64, "magnetic_order": "none"}, "notes_on_the_results": {"notes": ["Every transition is moved up by 1.25 eV, which makes the least direct gap 3.65 eV, as in HSE06. The band gap in HSE06 is 3.57 eV, and without phonons nothing is absorbed between the two.", "The transition across r²SCAN+rVV10's least direct gap, at a point near k = (0.47, 0.47, −0.33), is forbidden or nearly so: its Kane energy 2|p|²/m is under 0.01 eV. The first transition at that point whose mean Kane energy is 1 eV or more lies 2.74 eV higher.", "The polarisations' onsets lie close together: their spread, from where one reaches 1 per μm to where all do, is 0.04 eV.", "Up to 11 eV, the mean ε₂, smoothed by 0.1 eV, has peaks of 1.7 at 4.3 eV, 4.0 at 6.9 eV and 3.4 at 8.0 eV.", "Spin–orbit coupling, which is left out, narrows the least direct gap by 0.15 eV, and may move the onsets by as much.", "The remaining notes are on the crystal's structure and ground state.", "The crystal's relaxation moved far from the starting structure."]}, "run_times": {"this_property": ["HSE06 single point with band energies (12 atoms, 24 k-points, bands at 5 k-points): 17 s on 16 vCPUs (Intel Xeon).", "r²SCAN+rVV10 single point with independent-particle optics (12 atoms, 60 k-points, 30-point k-mesh for the optics, 126 bands, k·p interpolation between the k-points): 1.9 min on 4 vCPUs (Intel Xeon).", "r²SCAN+rVV10 single point with independent-particle optics (12 atoms, 60 k-points, 1 k-point for the optics, 33 empty bands): 79 s on 4 vCPUs (Intel Xeon).", "Together these used 17 vCPU-minutes."]}}